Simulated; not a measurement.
{"formula": "NaTaBr6", "space_group": "R-3", "property": "band gap", "method": {"name": "HSE06, without phonons or spin–orbit coupling, but for the values that name the coupling", "program": "dft", "known_error": "We have no test on such crystals, and in our tests on other compounds of early transition metals HSE06 was usually wider than the measured gap, mostly an edge of absorption, by 0.4 to 1.0 eV."}, "notes": ["HSE06's band edges were sought on its k-mesh, at points where the ground state's bands lie at or near their edges, and where its own levels pointed to a narrower gap. So a place that symmetry doesn't fix is usually taken from those bands, and is only rough.", "The change that spin–orbit coupling makes to the gap is from HSE06 made self-consistent with it.", "Coordinates of k are in the reciprocal axes of the conventional cell."], "values": {"band_gap_eV": 2.88, "gap_type": "indirect", "valence_top_at": "near k = (0.16, 0.06, 0)", "conduction_bottom_at": "zone-boundary point k = (0.5, 0, 0.5)", "least_direct_gap_eV": 2.92, "least_direct_gap_at": "Γ", "band_gap_with_spin_orbit_eV": 2.67, "gap_type_with_spin_orbit": "indirect, but nearly direct", "least_direct_gap_with_spin_orbit_eV": 2.7}, "structure": {"cell": {"a": 6.683, "c": 18.479}, "sites": [["Na", "3a", 0, 0, 0], ["Ta", "3b", 0, 0, 0.5], ["Br", "18f", 0.0246, 0.3206, 0.4222]], "relaxed_in": "r²SCAN+rVV10", "starting_structure": "a calculated one from the Alexandria database"}, "ground_state": {"method": "r²SCAN+rVV10", "program": "dft", "energy_above_hull_meV_per_atom": 23, "band_gap_eV": 2.21, "band_gap_with_spin_orbit_eV": 2.02, "magnetic_order": "none"}, "run_times": {"this_property": ["HSE06 single point with band energies, 2 runs (8 atoms): 10 s (16 k-points, bands at 2 k-points) and 14 s (50 k-points, bands at 4 k-points) on 16 vCPUs (Intel Xeon).", "HSE06+SOC single point with band energies (8 atoms, 16 k-points, bands at 2 k-points): 64 s on 16 vCPUs (Intel Xeon).", "Together these used 23 vCPU-minutes."]}}